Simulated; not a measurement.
{"formula": "SrLa2MgRh", "space_group": "P4/mmm", "property": "relaxed structure and formation energy", "method": {"name": "r²SCAN", "program": "dft", "known_error": "On alloys and other crystals with few anions or none in our tests, it missed measured formation enthalpies by 0.05 eV per atom and volumes by 1.5% on average. Its competing phases and elements may have used any of our builds. Put on one zero, their energies agreed within 0.13 meV per atom in nine of ten, but about one magnetic run in fifty ended in another state."}, "notes": ["A learned potential took the relaxation's first steps, and DFT finished it. No distortion of lower symmetry was looked for, except any that an order of spins or orbitals brings, so the crystal may be unstable against one.", "The hull is built from a list of measured and predicted phases of these elements, in the same method. Most of those were relaxed by a learned potential and then loosely by DFT, which in a few left the potential's cell as it was.", "In our tests the cohesive energies of 22 transition metals missed by 0.4 eV per atom on average, and a compound carries its elements' errors in proportion.", "The states at the Fermi level are averaged over about 0.1 eV.", "Our list of phases has no other structure of this formula, so none was compared."], "values": {"formation_energy_eV_per_atom": -0.325, "energy_above_hull_meV_per_atom": 81, "cohesive_energy_eV_per_atom": 3.69, "band_gap_eV": 0.0, "states_at_fermi_level_per_eV_per_atom": 0.58, "unenhanced_sommerfeld_coefficient_mJ_per_K2_per_mol_of_atoms": 1.38, "density_g_per_cm3": 4.82, "volume_Å3_per_atom": 33.95, "magnetic_order": "none", "dimensions_of_bonding": 3, "is_polar": false, "nearest_neighbours_Å": {"Mg–Rh": 2.75, "La–Rh": 2.78, "Sr–La": 3.91}, "neighbours": {"Sr": "8 La at 3.91 Å and 4 Mg at 3.93 Å [cuboctahedron]", "La": "2 Rh at 2.78 Å (180° apart), 4 Sr at 3.91 Å, 4 Mg at 3.91 Å and 4 La at 3.93 Å", "Mg": "2 Rh at 2.75 Å (180° apart), 8 La at 3.91 Å and 4 Sr at 3.93 Å", "Rh": "2 Mg at 2.75 Å and 4 La at 2.78 Å"}, "lowest_mixture_of_other_formulas": [{"formula": "La15Mg2Rh5", "space_group": "R3m", "share_of_atoms": 0.44, "formation_energy_eV_per_atom": -0.475, "structure_is_by_analogy": true}, {"formula": "LaMgRh", "space_group": "Pnma", "share_of_atoms": 0.3, "formation_energy_eV_per_atom": -0.62, "structure_is_from": "the Materials Project"}, {"formula": "Sr", "share_of_atoms": 0.17}, {"formula": "SrMg2", "space_group": "P6_3/mmc", "share_of_atoms": 0.09, "formation_energy_eV_per_atom": -0.111, "structure_is_from": "the Materials Project"}], "energy_above_that_mixture_meV_per_atom": 81}, "structure": {"cell": {"a": 5.555, "c": 5.502}, "sites": [["Sr", "1a", 0, 0, 0], ["La", "2e", 0, 0.5, 0.5], ["Mg", "1c", 0.5, 0.5, 0], ["Rh", "1d", 0.5, 0.5, 0.5]], "relaxed_in": "r²SCAN", "before_relaxation": {"source": "a calculated one from the Alexandria database", "space_group": "P4/mmm", "cell": {"a": 5.581, "c": 5.484}, "sites": [["Sr", "1a", 0, 0, 0], ["La", "2e", 0, 0.5, 0.5], ["Mg", "1c", 0.5, 0.5, 0], ["Rh", "1d", 0.5, 0.5, 0.5]]}}, "notes_on_the_results": {"notes": ["The formation energy is relative to fcc Sr (ferromagnetic in r²SCAN, unlike the real metal; the moments lower that metal by about 8 meV per Sr atom), double hcp La, hcp Mg and fcc Rh.", "No lower state came from starting with parallel spins."]}, "run_times": {"relaxation_and_ground_state": ["The learned potential PET-MAD, first guess at the structure, which DFT may not use (5 atoms): 9 s on 4 vCPUs (AMD EPYC).", "r²SCAN single point, 5 runs (5 atoms): from 7 s (54 k-points, spin-polarised) to 20 s (588 k-points) on 4 vCPUs, summing to 59 s.", "r²SCAN relaxation (5 atoms, 250 k-points, 5 steps): 11 s on 4 vCPUs (AMD EPYC).", "r²SCAN single point with band energies (5 atoms, 250 k-points, bands at 128 k-points): 17 s on 4 vCPUs (AMD EPYC).", "Together these used 6.4 vCPU-minutes."]}}